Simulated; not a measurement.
{"formula": "La2AuIn2", "space_group": "C2/m", "property": "plasma frequency and Fermi velocity", "method": {"name": "r²SCAN", "program": "The DFT code and BoltzTraP2 26.3.1", "known_error": "In our tests on 28 metals, its plasma frequencies missed the measured ones by 13% in the median and were mostly too high, most of all in the magnets Fe and FeSn, at 1.7 and 2.6 times the measured."}, "notes": ["BoltzTraP2 interpolated the bands from 1667 irreducible k-points. The sums over the Fermi surface are at 300 K, without spin–orbit coupling. The plasma frequency is Drude's, unscreened. All electrons are taken to have one mean free path λ, which isn't calculated. Correlations that make electrons heavier are left out."], "values": {"plasma_frequency_eV": 2.35, "rms_fermi_velocity_1e5_m_per_s": 2.85, "resistivity_times_mean_free_path_1e-16_ohm_m2": 27.8, "lowest_plasma_frequency_eV": 1.7, "highest_plasma_frequency_eV": 2.99, "resistivity_times_mean_free_path_along_best_axis_1e-16_ohm_m2": 19.0, "resistivity_times_mean_free_path_along_worst_axis_1e-16_ohm_m2": 47.6}, "structure": {"cell": {"a": 11.443, "b": 4.795, "c": 11.732, "beta": 117.19}, "sites": [["La", "4i", 0.0175, 0, 0.3322], ["La", "4i", 0.1853, 0, 0.1178], ["Au", "4i", 0.2748, 0, 0.6651], ["In", "4i", 0.355, 0, 0.4448], ["In", "4i", 0.4722, 0, 0.1118]], "relaxed_in": "r²SCAN", "starting_structure": "a calculated one from the Alexandria database"}, "ground_state": {"method": "r²SCAN", "program": "dft", "energy_above_hull_meV_per_atom": 49, "magnetic_order": "none"}, "notes_on_the_results": {"notes": ["The plasma frequency is 2.99 eV along b, 2.16 along a and 1.70 normal to the ab plane, with a root mean square of 2.35. On their own k-mesh, these sums have 0.74 states per eV and atom at the Fermi level.", "The resistivity times λ is 19.0 × 10⁻¹⁶ Ω m² along b, 29.0 at 2° from a and 47.6 at 2° from the normal to the ab plane, with a harmonic mean of 27.8."]}, "run_times": {"this_property": ["r²SCAN single point with band energies, 7 runs (10 atoms, 192 k-points): from 10 s (bands at 82 k-points) to 77 s (bands at 320 k-points) on 16 vCPUs, summing to 4.0 min.", "BoltzTraP2, band interpolation and Boltzmann transport, 4 runs (10 atoms): from 4 s (7 bands, 82 irreducible k-points) to 17 s (8 bands, 1,667 irreducible k-points) on 4 vCPUs (AMD EPYC), summing to 32 s.", "Together these used 66 vCPU-minutes."]}}